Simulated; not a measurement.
{"formula": "CaCu3Mn4O12", "space_group": "Im-3", "property": "relaxed structure and formation energy", "method": {"name": "r²SCAN", "program": "dft", "known_error": "On oxides and halides in our tests, it missed measured formation enthalpies by 0.07 eV per atom and volumes by 1% on average. Its competing phases and elements may have used any of our builds. Put on one zero, their energies agreed within 0.13 meV per atom in nine of ten, but about one magnetic run in fifty ended in another state."}, "notes": ["A learned potential took the relaxation's first steps, and DFT finished it. No distortion of lower symmetry was looked for, except any that an order of spins or orbitals brings, so the crystal may be unstable against one.", "The hull is built from a list of measured and predicted phases of these elements, in the same method. Most of those were relaxed by a learned potential and then loosely by DFT, which in a few left the potential's cell as it was.", "In our tests the cohesive energies of 22 transition metals missed by 0.4 eV per atom on average, and a compound carries its elements' errors in proportion.", "Our list of phases has no other structure of this formula, so none was compared.", "r²SCAN binds monovalent Cu in oxides too weakly against divalent Cu and the metal, by about 0.1 eV for each Cu atom in our test against measurement. So it makes Cu₂O unstable against CuO and Cu, though the real one is stable.", "r²SCAN can choose the wrong magnetic order, or give one to a crystal that really has none."], "caution": "Some of these results are doubtful; see the notes after them.", "values": {"formation_energy_eV_per_atom": -1.809, "energy_above_hull_meV_per_atom": 0, "cohesive_energy_eV_per_atom": 4.85, "band_gap_eV": 0.33, "gap_is_direct": false, "least_direct_gap_eV": 0.88, "density_g_per_cm3": 5.76, "volume_Å3_per_atom": 9.26, "magnetic_order": "ferrimagnetic", "kind_of_order_is_decided_in_this_method": true, "net_moment_μB_per_formula_unit": 9.0, "dimensions_of_bonding": 3, "is_polar": false, "nearest_neighbours_Å": {"Mn–O": 1.9, "Cu–O": 1.93, "Ca–O": 2.53}, "neighbours": {"Ca": "12 O at 2.53 Å [CaO₁₂ icosahedron]", "Cu": "8 O (4 at 1.93 and 4 at 2.69 Å) [CuO₄ square, angles 85 to 95°; 4 more O at 3.15 Å]", "Mn": "6 O at 1.90 Å [MnO₆ octahedron]", "O": "2 Mn at 1.90 Å, 2 Cu at 1.93 and 2.69 Å and 1 Ca at 2.53 Å"}, "shortest_distances_of_other_pairs_Å": {"Ca–Mn": 3.11, "Cu–Mn": 3.11, "Ca–Cu": 3.59, "Cu–Cu": 3.59, "Mn–Mn": 3.59}, "lowest_mixture_of_other_formulas": [{"formula": "MnO2", "space_group": "P4_2/mnm", "share_of_atoms": 0.375, "formation_energy_eV_per_atom": -2.008, "structure_is_from": "the Materials Project"}, {"formula": "Ca2Mn3O8", "space_group": "C2/m", "share_of_atoms": 0.325, "formation_energy_eV_per_atom": -2.522, "structure_is_from": "the Materials Project"}, {"formula": "CuO", "space_group": "C2/c", "share_of_atoms": 0.3, "formation_energy_eV_per_atom": -0.771, "structure_is_from": "the Materials Project"}], "energy_above_that_mixture_meV_per_atom": -5}, "measured": ["Measured at an unlisted temperature: a = 7.241 Å (Chenavas et al., Journal of Solid State Chemistry 14, 25, 1975; COD 1527229). The relaxed volume is 2.5% smaller. In the measured cell, the relaxed fractional coordinates put every atom within 0.01 Å of its measured place.", "The measured magnetic order is ferrimagnetic, from the total magnetisation, on a nearly stoichiometric sample (quoted by Weht and Pickett, arXiv:cond-mat/0011316, 2000).", "The measured Curie temperature is 355 K, by magnetisation, on a polycrystal (quoted by Weht and Pickett, arXiv:cond-mat/0011316, 2000).", "A real order can be non-collinear, or repeat over a longer distance than any of the few arrangements that are calculated.", "Measured: volume 9.49 Å³/atom (diffraction)."], "structure": {"cell": {"a": 7.181}, "sites": [["Ca", "2a", 0, 0, 0], ["Cu", "6b", 0, 0.5, 0.5], ["Mn", "8c", 0.25, 0.25, 0.25], ["O", "24g", 0, 0.1816, 0.3021]], "relaxed_in": "r²SCAN", "before_relaxation": {"source": "a measured one from the Crystallography Open Database", "space_group": "Im-3", "cell": {"a": 7.241}, "sites": [["Ca", "2a", 0, 0, 0], ["Cu", "6b", 0, 0.5, 0.5], ["Mn", "8c", 0.25, 0.25, 0.25], ["O", "24g", 0, 0.1822, 0.3033]]}}, "notes_on_the_results": {"notes": ["Through its 12 O, Ca shares faces with 8 Mn, edges with 6 Cu, and corners with 12 Cu. Through its 8 O, Cu shares edges with 2 Ca, 4 Cu and 8 Mn, and corners with 4 Ca. Through its 6 O, Mn shares faces with 2 Ca, edges with 6 Cu, and corners with 6 Mn (Mn–O–Mn 142°).", "The formation energy is relative to fcc Ca, fcc Cu, antiferromagnetic δ-Mn (lower in r²SCAN than its usual form) and O₂ molecules.", "The relaxed crystal is itself among the listed phases, one from the Materials Project, and the Materials Project or the COD lists a sample in its space group.", "The band gap runs from the top of the valence bands at H in the minority spin to the bottom of the conduction bands at Γ in the other. The least direct gap within one spin lies at Γ.", "Without a U, the gap in r²SCAN of a compound with moments on an open d shell can be several times too narrow."]}, "run_times": {"relaxation_and_ground_state": ["r²SCAN single point, 5 runs (20 atoms): from 6 s (5×5×5 k-mesh, light settings) to 17 s (4×4×4 k-mesh, spin-polarised) on 4 vCPUs (AMD EPYC), summing to 62 s.", "r²SCAN single point, 13 runs (spin-polarised): from 10 s (20 atoms, 5×5×5 k-mesh, light settings) to 71 s (80 atoms, 32 k-points, light settings) on 16 vCPUs (AMD EPYC), summing to 6.8 min.", "r²SCAN relaxation, 5 runs (spin-polarised): from 11 s (20 atoms, 6×6×6 k-mesh, 6 steps) to 53 s (40 atoms, 54 k-points, 7 steps) on 16 vCPUs (AMD EPYC), summing to 2.4 min.", "r²SCAN single point, 4 runs (20 atoms, spin-polarised): from 24 s (5×5×5 k-mesh, light settings) to 45 s (6×6×6 k-mesh) on 4 vCPUs (AMD EPYC), summing to 2.1 min.", "r²SCAN single point with band energies, 2 runs (20 atoms, 6×6×6 k-mesh, spin-polarised): 8 s (bands at 15 k-points) and 12 s (bands at 59 k-points) on 16 vCPUs (AMD EPYC).", "Together these used 2.8 vCPU-hours."]}}